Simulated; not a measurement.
{"formula": "MgSnN2", "space_group": "Pna2_1", "property": "point defect", "of": {"defect": "Mg on Sn's site"}, "method": {"name": "r²SCAN supercell at one k-point, searched from several starting structures in PBEsol, corrected for its size, and set against HSE06's band edges", "program": "VASP 6.6.1, with our DFT code for the band edges and the permittivity, and pydefect 0.10.1 for the correction", "known_error": "This sort of defect wasn't checked systematically, but donors' levels deeper than 0.1 eV were 0.4 eV from measured ones on average, and anion vacancies' 0.6 eV, and localised holes were up to 0.8 eV too deep; formation energies were 0.5 eV off for Schottky and Frenkel pairs, nearly all in halides, and a like calculation of neutral oxygen vacancies was 0.8 eV off."}, "notes": ["Charges from +4 to −2 were calculated, in a supercell of 64 atoms whose images lie 10.6 Å apart. There, at one mean-value k-point, away from Γ, VASP relaxed 25 defect structures with PBEsol, and then, with r²SCAN, the best at each charge that the defect held. A relaxation stops, often at its first step in the second functional, once it is predicted to gain under 4 meV more in the first or 8 meV in the second, and that gain is counted. One that runs out of steps may have up to 50 meV left. The size correction (after Kumagai and Oba) uses a static permittivity of 8.8 to 10.4 by axis.", "This Mg has no valence electron left to give once the defect's charge is −2, so at +2 the further holes are on the host's atoms. Only the nearest neighbours are listed, so longer bonds may be left out.", "The remaining notes are on the crystal's structure and ground state.", "The gap in r²SCAN is typically 20 to 30% too narrow, by our tests."], "caution": "Some of these results are doubtful; see the notes after them.", "values": {"host_band_gap_eV": 2.27, "stable_charges": null, "transition_levels": [{"charges": "0/-1", "above_valence_band_eV": null, "below_conduction_band_eV": null}, {"charges": "-1/-2", "above_valence_band_eV": 1.45, "below_conduction_band_eV": 0.82, "kind": "hole localised at the defect"}], "formation_energy_with_fermi_level_at_valence_band_top_eV": {"0": null, "-1": 4.27, "-2": 5.72}, "formation_energy_with_fermi_level_in_mid_gap_eV": 3.14, "growth_for_these_energies": {"chemical_potentials_from_elements_at_0_K_eV": {"Mg": -1.3, "Sn": 0.0}, "in_equilibrium_with": ["elemental Sn", "solid Mg₃N₂ from the Materials Project"]}, "unpaired_electrons": {"-1": 1, "-2": 0}, "capture_of_a_carrier": {"charge_before": -1, "captures": "electron", "zero_phonon_line_eV": 0.82, "relaxation_energy_eV": 0.44, "mean_phonon_energy_meV": 55, "huang_rhys_factor": 8.0, "classical_barrier_to_nonradiative_capture_eV": 0.08, "emission_peak_if_radiative_eV": null, "emission_width_at_300_K_eV": null}}, "structure": {"cell": {"a": 5.913, "b": 6.878, "c": 5.477}, "sites": [["Mg", "4a", 0.0831, 0.1246, 0], ["Sn", "4a", 0.0834, 0.6257, 0.0029], ["N", "4a", 0.0788, 0.6221, 0.382], ["N", "4a", 0.0852, 0.1276, 0.3843]], "relaxed_in": "r²SCAN", "starting_structure": "a calculated one from the Materials Project"}, "ground_state": {"method": "r²SCAN", "program": "our DFT code", "energy_above_hull_meV_per_atom": 0, "magnetic_order": "none"}, "notes_on_the_results": {"notes": ["Aligned by the mean electrostatic potential, HSE06's valence-band top lies 0.54 eV below r²SCAN's, and its conduction-band bottom 0.13 eV above r²SCAN's, whose gap is 1.59 eV with the supercell's settings. These values leave out spin–orbit coupling, which hardly changes the ground state's gap. Unless it is said below, a deep level stays put while those edges move, so its depth changes by that edge's shift.", "The level (0/−1) isn't given: a further hole may well be held like the one before it, but this method can't show how deeply. At the level (−1/−2) the hole is localised on a single N (one with 3 Mg and 1 Sn neighbours). Its energy is taken from the orbital that it empties, in the distorted cell with that orbital filled, since r²SCAN would spread it out, and moves with the valence-band top from r²SCAN to HSE06.", "At a charge of −2, it has 4 N at 2.08 Å, where Sn had 4 N at 2.07 Å. At a charge of +1, with one unpaired electron and 60% of the atoms' spin on two N, it has 4 N at 1.97 to 2.21 Å, where Sn had 4 N at 2.07 Å, and lies 0.4 Å off the site, and one N atom has moved 1.4 Å off its site, and two N have formed a bond of 1.31 Å. At a charge of +2, it has 4 N at 1.96 to 2.23 Å, where Sn had 4 N at 2.07 Å, and lies 0.5 Å off the site, and 2 N atoms have moved 1.1 to 1.3 Å off their sites, and two N have formed a bond of 1.24 Å. At a charge of −1 the defect has the localised hole. 54% of its orbital is on one N. The N's bond to Sn, of 2.01 Å, lengthens by 0.05 Å, and its 3 bonds to Mg, of 2.04 to 2.09 Å, lengthen by between 0.03 and 0.18 Å.", "By these energies the crystal can't form from N₂ at 1000 K and 1 bar (−1.03 eV for N), so the growth that needs the least of that gas is taken, whether or not it is the best.", "At a charge of −1 the defect can capture an electron from the conduction-band bottom, which frees 0.82 eV. The atoms then move, by 1.3 amu^½ Å in mass-weighted distance, and give 0.44 eV to phonons, so the emission peaks at 0.38 eV. Of that relaxation, 0.14 eV is the correction for the cell's size, mostly for the ions' polarisation beyond it. The motion and its forces are only those within the cell. By the forces that set off that motion, the phonons' mean energy is 55 meV, and so the Huang–Rhys factor is 8.0. That makes the band 0.37 eV wide at half its height in the cold, and 0.41 eV at 300 K. The two states' parabolas cross 0.08 eV up, which is the classical barrier to capture without light. Any error in HSE06's gap passes into these energies. Stiff modes rule the phonons' mean energy, so the Huang–Rhys factor is a lower bound. By these energies so much of what the capture frees goes to phonons that it would hardly give light, so its peak and width are only for information. In our tests in GaN, this method's emission peaks were 0.15 to 0.9 eV too low.", "These further numbers aren't settled. States at a charge of +3 and 0 aren't counted, since this method can't put a further, loosely held hole on the same footing as the trapped first one. If they are counted, then by r²SCAN's own states, at +4, +3, +2, +1, 0, −1 and −2, without the trapped one, the metastable (0/−1) lies 0.34 eV above the valence-band top, (+3/+1) lies 0.44 eV above the valence-band top and (+1/−1) lies 0.85 eV above the valence-band top. A carrier in a wide orbital is counted from its band edge there, and moves with it from r²SCAN to HSE06. The energy of so spread a hole depends on the cell. At its one k-point, the perfect crystal's highest filled level lies 0.10 eV below the valence-band top.", "Whether a charge more positive than 0 is stable isn't known, since that turns on an energy that this method can't give.", "These numbers aren't settled, and are only for information. The charges that came out stable are +2, +1, −1 and −2. With the Fermi level at the valence-band top, the formation energy came out at 2.74 eV at a charge of +2, 3.16 eV at +1 and 4.18 eV or less at 0. A bound isn't a run's energy, but that of the next charge with a weakly bound carrier added. Counted from the valence-band top, the runs put the level (+2/+1) at 0.41 eV and the level (+1/−1) at 0.56 eV."]}, "run_times": {"this_property": ["Our DFT code, r²SCAN single point (16 atoms, 48 k-points): 25 s on 4 vCPUs (AMD EPYC 7R43).", "Our DFT code, HSE06 single point (16 atoms, 54 k-points): 64 s on 16 vCPUs (Intel Xeon).", "Our DFT code, r²SCAN single point with band energies (16 atoms, 108 k-points, bands at 4 k-points): 27 s on 4 vCPUs (Intel Xeon Platinum 8488C).", "Our DFT code, r²SCAN DFPT Γ-point phonons, permittivity and Born charges with their ground state (16 atoms, 72 k-points, 294-point k-mesh for the density and further k-points of its own for the field's response): 64 s on 16 vCPUs (AMD EPYC).", "pydefect, finite-size charge corrections, 30 runs: 2 to 4 s each on 4 vCPUs (AMD EPYC), summing to 76 s.", "Its runs, timed or not, include those on the perfect crystal, and any on an element, but not those behind its hull of competing phases."]}}